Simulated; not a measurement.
{"formula": "Fe3GaAl", "space_group": "R-3m", "property": "optical response and colour of a metal", "method": {"name": "r²SCAN", "program": "dft", "known_error": "In our tests on 21 metals, its reflectance near 633 nm missed the measured one by 4 percentage points in the median, but by 19 to 28 in copper, TiN and AuAl₂, and in an earlier test by 38 in VN."}, "notes": ["The spectrum is that of independent particles, without local fields or spin–orbit coupling. The free electrons' damping isn't calculated, but taken as 0.1 eV. The transitions between bands are smeared by 0.1 eV, and their lifetimes, which would smooth peaks and dips, are left out.", "A reflectance is a flat surface's at normal incidence, and the colour is that of its mirror reflection in daylight. They and ε are means over polarisations. The film is free-standing and has that mean ε, and the sunlight is AM1.5G. The sphere is far smaller than the wavelength, and a value for a range is a mean over photon energy.", "These are the figures of the magnetic order that is given, and can change much with that order. The plasma energy and colour can be far off if the moments are false.", "The lowest plasmon is taken as the first energy at which ε₁ rises through zero with an ε₂ under 2, or under 5 if that zero is sharp. The strongest peak of energy loss can lie far higher. Over 8 eV ε₁ often grazes zero, so the plasmon can be many eV wide, and another zero could have counted. Its energy hasn't been tested against measurement.", "The remaining notes are on the crystal's structure and ground state.", "r²SCAN puts the magnetic metals Cr, Fe and Co too low in energy beside many of their compounds, so one that has been made can seem unstable, most of all where that element is among its competing phases.", "r²SCAN can give a metal moments that are too large, or that the real one lacks, and can choose the wrong order."], "structure": {"cell": {"a": 5.008, "c": 18.861}, "sites": [["Fe", "18h", 0.1658, 0.8342, 0.4439], ["Ga", "6c", 0, 0, 0.3321], ["Al", "6c", 0, 0, 0.1031]], "relaxed_in": "r²SCAN", "starting_structure": "a calculated one from the Alexandria database"}, "values": {"unscreened_plasma_energy_of_free_electrons_eV": 3.86, "least_unscreened_plasma_energy_over_polarisations_eV": 3.31, "polarisation_of_plasmon_and_onset": "along c", "lowest_plasmon_eV": 16.54, "interband_onset_eV": null, "reflectance_percent": {"450 nm": 55, "550 nm": 59, "633 nm": 61, "650 nm": 60}, "permittivity_at_633_nm": {"ε1": -4.1, "ε2": 25}, "interband_ε2": {"0.5 eV": 62, "0.75 eV": 40, "1 eV": 30, "1.25 eV": 29, "1.5 eV": 26, "2 eV": 24, "3 eV": 11, "5 eV": 7.8}, "plasmonic_quality_−ε1/ε2_at_633_nm": 0.16, "colour_CIELAB": {"L*": 81, "a*": 0, "b*": 4, "C*": 4}, "sunlight_absorbed_by_an_opaque_piece_percent": 40, "daylight_through_a_10_nm_film_percent": 22, "width_of_hyperbolic_range_eV": 0.0, "absorption_of_a_small_sphere_in_water_um2_per_um3": {"400 to 700 nm": 17, "700 to 1350 nm": 4.7}, "mean_interband_ε2_from_800_to_2500_nm": 35}, "ground_state": {"method": "r²SCAN", "program": "dft", "energy_above_hull_meV_per_atom": 110, "magnetic_order": "ferromagnetic"}, "notes_on_the_results": {"notes": ["The free electrons' plasma energy is 3.86 eV (3.3 across c and 4.8 along c). The plasmon is given for light polarised along c, where the crystal conducts best. That polarisation's ε₁ first rises through zero at 4.47 eV, but with an ε₂ of 6.5 that is too damped to count as a plasmon. The lowest zero that is sharp, or has little loss, is the plasmon at 16.54 eV.", "For light polarised along c, the ε₂ of the transitions between bands is already over 1 at 0.3 eV, the lowest energy that is looked at, so no onset is given. A clear window, in which it stays under 1 just above the plasmon, is looked for only where the plasmon lies under 5 eV.", "The absorption of a small sphere of it in water has no strong, clear peak between 0.5 and 5 eV, but rises to 58 μm² per μm³ by 5 eV. The sphere's plasmon needs ε₁ near −3.5 and a small ε₂.", "From 4.48 eV to 5.47 eV, ε₁ is negative for one polarisation and positive for another, and that is the widest of several such stretches. But to count as hyperbolic it has to be larger in size than ε₂ in both, and no such range is 0.05 eV wide. Within that stretch it comes nearest at 5.28 eV, where ε is −0.56 + 7.8i across c and 0.42 + 5.9i along c."]}, "run_times": {"this_property": ["r²SCAN single point with independent-particle optics (10 atoms, 800 k-points, 73 empty bands, spin-polarised): 17 min on 16 vCPUs (AMD EPYC)."]}}